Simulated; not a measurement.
{"formula": "Y2CoP", "space_group": "P2_1/m", "property": "Bader charges", "method": {"name": "r²SCAN, with Bader's analysis of the density", "program": "our DFT code", "known_error": "In our tests on over 100 crystals, our DFT code's and VASP's mean charges of an element differed by 0.01 e in the median, and by about 0.3 e at most, in perchlorates, where our DFT code's match a calculation with all the electrons."}, "notes": ["A Bader charge is not an oxidation state: in a salt it's usually smaller, and in an alloy it also counts how the atoms share the space.", "Our own script averages the atoms' charges, and gives any maximum of the density on a bond between two like atoms of a non-metal or metalloid to those atoms.", "Electrons between the atoms, as in an electride, count as an atom's unless the density has a maximum there.", "The remaining notes are on the crystal's structure and ground state.", "r²SCAN puts the magnetic metals Cr, Fe and Co too low in energy beside many of their compounds, so one that has been made can seem unstable, most of all where that element is among its competing phases.", "r²SCAN can give a metal moments that are too large, or that the real one lacks, and can choose the wrong order."], "values": {"mean_charges_e": {"Y": 1.55, "Co": -1.32, "P": -1.79}, "mean_basin_volumes_Å3": {"Y": 16.5, "Co": 23.4, "P": 25.9}}, "structure": {"cell": {"a": 5.616, "b": 3.839, "c": 8.201, "beta": 111.3}, "sites": [["Y", "2e", 0.2234, 0.25, 0.4229], ["Y", "2e", 0.2228, 0.25, 0.934], ["Co", "2e", 0.6317, 0.25, 0.7782], ["P", "2e", 0.6494, 0.25, 0.2917]], "relaxed_in": "r²SCAN", "starting_structure": "a calculated one from the Alexandria database"}, "ground_state": {"method": "r²SCAN", "program": "our DFT code", "energy_above_hull_meV_per_atom": 140, "magnetic_order": "antiferromagnetic"}, "run_times": {"this_property": ["Our DFT code, r²SCAN single point with Bader charges (16 atoms, 270 k-points, spin-polarised): 2.8 min on 16 vCPUs (Intel Xeon)."]}}